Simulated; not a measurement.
{"formula": "Ti7Ga2", "space_group": "P-3m1", "property": "electric field gradients and quadrupole couplings", "method": {"name": "r²SCAN", "program": "dft", "known_error": "In our tests on 74 crystals, none a known magnet or with a U, 83 quadrupole couplings lay typically 10% from the measured ones, but small ones can be far off, and in four salts with nearly degenerate d orbitals Fe's Mössbauer splittings were mostly 1.6 to 3 times too large."}, "notes": ["The gradients are for atoms at rest. Vzz is the tensor's principal value of largest size. A coupling is the size of eQVzz/h, for the isotope's tabulated quadrupole moment Q (Stone, IAEA, INDC(NDS)-0833, 2021). A site's number counts its element's sites in the structure's order.", "The gradients are those of the magnetic state, whose order, uneven filling of the orbitals or slight distortion can give a site a gradient or an asymmetry that the structure's symmetry forbids. Where it makes a site's atoms differ, the largest is given. An NQR line leaves out the hyperfine field of that order, which would split it."], "caution": "Some of these results are doubtful; see the notes after them.", "structure": {"cell": {"a": 4.51, "c": 8.432}, "sites": [["Ti", "1a", 0, 0, 0], ["Ti", "2c", 0, 0, 0.3336], ["Ti", "2d", "1/3", "2/3", 0.182], ["Ti", "2d", "1/3", "2/3", 0.5273], ["Ga", "2d", "1/3", "2/3", 0.8519]], "relaxed_in": "r²SCAN", "starting_structure": "a calculated one from the Alexandria database"}, "values": {"sites": {"Ti1": {"Vzz_1e21_V_per_m2": -2.39, "asymmetry": 0.0, "isotope": "49Ti", "quadrupole_coupling_size_MHz": 14.3, "highest_NQR_line_MHz": 3.06}, "Ti2": {"Vzz_1e21_V_per_m2": -1.82, "asymmetry": 0.0, "isotope": "49Ti", "quadrupole_coupling_size_MHz": 10.9, "highest_NQR_line_MHz": 2.33}, "Ti3": {"Vzz_1e21_V_per_m2": 0.94, "asymmetry": 0.0, "isotope": "49Ti", "quadrupole_coupling_size_MHz": 5.59, "highest_NQR_line_MHz": 1.2}, "Ti4": {"Vzz_1e21_V_per_m2": -1.69, "asymmetry": 0.0, "isotope": "49Ti", "quadrupole_coupling_size_MHz": 10.1, "highest_NQR_line_MHz": 2.17}, "Ga": {"Vzz_1e21_V_per_m2": 3.0, "asymmetry": 0.0, "Vzz_axis": "along c (towards a neighbouring Ti)", "isotope": "69Ga", "quadrupole_coupling_size_MHz": 12.4, "highest_NQR_line_MHz": 6.21}}}, "ground_state": {"method": "r²SCAN", "program": "dft", "energy_above_hull_meV_per_atom": 46, "magnetic_order": "ferrimagnetic", "kind_of_order_is_decided_in_this_method": false}, "notes_on_the_results": {"notes": ["By Löwdin's projections, Ga's p orbital along the axis of Vzz holds 0.93 electrons, and the two across it 0.98 each on average. These counts move charge from anions to cations, so they compare only between sites with like neighbours, and to about 0.03 electron. In our tests an imbalance of under 0.2 electron followed the gradient poorly.", "At Ti1, Ti2, Ti3 and Ti4, a coarser mesh of k-points may change the gradient by up to a quarter, or by 0.04 × 10²¹ V/m² where it is small.", "The remaining notes are on the crystal's structure and ground state.", "The magnetic order is undecided, since the lowest states are too close to rank with confidence. DFT often gives a metal weak moments that the real one lacks, so this one's may not be real."]}, "run_times": {"this_property": ["r²SCAN single point with electric field gradients, 2 runs (9 atoms, spin-polarised): 47 s (1,536 k-points) and 54 s (3,087 k-points) on 16 vCPUs (AMD EPYC).", "r²SCAN single point (9 atoms, 726 k-points, spin-polarised): 28 s on 16 vCPUs (AMD EPYC).", "Together these used 34 vCPU-minutes."]}}